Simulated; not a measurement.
{"formula": "TeS2", "space_group": "C2", "property": "spin–orbit splittings at the band edges", "method": {"name": "r²SCAN with spin–orbit coupling", "program": "dft", "known_error": "In our tests on 11 semiconductors with no atom heavier than tellurium, r²SCAN's split-off energies were typically 5% under the measured ones (in Carrier and Wei, arXiv:cond-mat/0403409), while its gaps are usually too narrow, and its spin splittings have had only one test against measurement (Sakano et al., arXiv:1205.3005)."}, "notes": ["The bands, and so the gap, were made self-consistent with spin–orbit coupling, with no atom moved.", "Coordinates of k are in the reciprocal axes of the conventional cell.", "The remaining notes are on the crystal's structure and ground state.", "The gap in r²SCAN+rVV10 is typically 20 to 30% too narrow, by our tests."], "structure": {"cell": {"a": 7.885, "b": 4.171, "c": 4.919, "beta": 89.94}, "sites": [["Te", "2a", 0, 0, 0], ["S", "4c", 0.097, 0.6262, 0.6438]], "relaxed_in": "r²SCAN+rVV10", "starting_structure": "a guess, made by putting other elements into another crystal's structure, and relaxing or resizing it with learned potentials"}, "values": {"r²SCAN_gap_without_the_coupling_eV": 1.34, "r²SCAN_gap_with_the_coupling_eV": 1.25, "valence_top_at": "near k = (0.64, 0.41, 0.44)", "conduction_bottom_at": "near k = (0.1, 0, 0.43)", "valence_spin_splitting_meV": 52, "conduction_spin_splitting_meV": 75, "conduction_spin_splitting_coefficient_α_eV_Å": 0.46}, "ground_state": {"method": "r²SCAN+rVV10", "program": "dft", "energy_above_hull_meV_per_atom": 52, "magnetic_order": "none"}, "notes_on_the_results": {"notes": ["Without the coupling, neither edge is a threefold level that lies clear of the other bands, so no split-off energy is given.", "Spins at the valence edge: the band's two branches lie 52 meV apart. The edge lies 0.195 Å⁻¹ from the zone-boundary point k = (0.5, 0.5, 0.5), where time reversal makes them meet, and 34 meV higher than the band there. Near that point they part by 2αk, with α of 0.46 eV Å roughly along [1 1 −3] and next to nothing across it. But the edge lies in a direction in which they part far less, so it has been moved by something else, and no linear coefficient describes it.", "Spins at the conduction edge: the band's two branches lie 75 meV apart. The edge lies 0.117 Å⁻¹ from the zone-boundary point k = (0, 0, 0.5), where time reversal makes them meet, and 46 meV lower than the band there. Near that point they part by 2αk, with a linear coefficient α of 0.46 eV Å roughly along [2 0 −3], 0.12 along [0 1 0], and 0.07 at right angles to both. The spins keep mostly to one axis, roughly along [1 0 3]. Their component along it makes up 94% of their squared length, with each direction of k weighted by its splitting squared. By the same measure, Rashba's pattern makes up 47%."]}, "run_times": {"this_property": ["r²SCAN single point, 2 runs (3 atoms): 6 s (120 k-points) and 9 s (486 k-points) on 4 vCPUs (AMD EPYC).", "r²SCAN single point with band energies, 3 runs (3 atoms, 120 k-points): from 5 s (bands at 35 k-points) to 10 s (bands at 207 k-points) on 4 vCPUs (AMD EPYC), summing to 21 s.", "r²SCAN+SOC single point with band energies (3 atoms, 120 k-points, with a search for the band edges over many further k-points): 22 s on 4 vCPUs (AMD EPYC).", "Together these used 3.9 vCPU-minutes."]}}